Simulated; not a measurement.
{"formula": "KZnSbS3", "space_group": "P2_1/m", "property": "spin–orbit splittings at the band edges", "method": {"name": "r²SCAN with spin–orbit coupling", "program": "dft", "known_error": "In our tests on 11 semiconductors with no atom heavier than tellurium, r²SCAN's split-off energies were typically 5% under the measured ones (in Carrier and Wei, arXiv:cond-mat/0403409), while its gaps are usually too narrow, and its spin splittings have had only one test against measurement (Sakano et al., arXiv:1205.3005)."}, "notes": ["The bands, and so the gap, were made self-consistent with spin–orbit coupling, with no atom moved.", "The crystal has an inversion, which with time reversal keeps every level twofold, so no band's spins are split.", "Coordinates of k are in the reciprocal axes of the conventional cell.", "The remaining notes are on the crystal's structure and ground state.", "The gap in r²SCAN+rVV10 is typically 20 to 30% too narrow, by our tests."], "structure": {"cell": {"a": 8.931, "b": 3.913, "c": 9.2, "beta": 99.25}, "sites": [["K", "2e", 0.1538, 0.25, 0.2063], ["Zn", "2e", 0.0967, 0.25, 0.5938], ["Sb", "2e", 0.6388, 0.25, 0.15], ["S", "2e", 0.1534, 0.25, 0.8516], ["S", "2e", 0.5939, 0.25, 0.8811], ["S", "2e", 0.8258, 0.25, 0.5145]], "relaxed_in": "r²SCAN+rVV10", "starting_structure": "a calculated one from the Alexandria database"}, "values": {"r²SCAN_gap_without_the_coupling_eV": 2.14, "r²SCAN_gap_with_the_coupling_eV": 2.06, "valence_top_at": "near k = (0.27, 0.15, 0.1)", "conduction_bottom_at": "zone-boundary point k = (0.5, 0, −0.5)", "valence_spin_splitting_meV": 0, "valence_spin_splitting_coefficient_α_eV_Å": 0, "conduction_spin_splitting_meV": 0, "conduction_spin_splitting_coefficient_α_eV_Å": 0}, "ground_state": {"method": "r²SCAN+rVV10", "program": "dft", "energy_above_hull_meV_per_atom": 57, "magnetic_order": "none"}, "notes_on_the_results": {"notes": ["Without the coupling, neither edge is a threefold level that lies clear of the other bands, so no split-off energy is given."]}, "run_times": {"this_property": ["r²SCAN single point, 2 runs (12 atoms): 17 s (36 k-points) and 29 s (120 k-points) on 4 vCPUs (Intel Xeon).", "r²SCAN single point with band energies (12 atoms, 36 k-points, bands at 94 k-points): 16 s on 16 vCPUs (Intel Xeon).", "r²SCAN single point with band energies (12 atoms, 36 k-points, bands at 37 k-points): 36 s on 4 vCPUs (Intel Xeon).", "r²SCAN+SOC single point with band energies (12 atoms, 36 k-points, with a search for the band edges over many further k-points): 25 s on 16 vCPUs (Intel Xeon).", "Together these used 16 vCPU-minutes."]}}